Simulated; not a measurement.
{"formula": "CoSe2", "space_group": "Pa-3", "property": "optical response and colour of a metal", "method": {"name": "r²SCAN", "program": "dft", "known_error": "In our tests on 21 metals, its reflectance near 633 nm missed the measured one by 4 percentage points in the median, but by 19 to 28 in copper, TiN and AuAl₂, and in an earlier test by 38 in VN."}, "notes": ["The spectrum is that of independent particles, without local fields or spin–orbit coupling. The free electrons' damping isn't calculated, but taken as 0.1 eV. The transitions between bands are smeared by 0.1 eV, and their lifetimes, which would smooth peaks and dips, are left out.", "A reflectance is a flat surface's at normal incidence, and the colour is that of its mirror reflection in daylight. They and ε are means over polarisations. The film is free-standing and has that mean ε, and the sunlight is AM1.5G. The sphere is far smaller than the wavelength, and a value for a range is a mean over photon energy. The dip is the lowest clear local minimum from 390 to 750 nm, and its place is only rough.", "These are the figures of the magnetic order that is given, and can change much with that order. The plasma energy and colour can be far off if the moments are false.", "The lowest plasmon is taken as the first energy at which ε₁ rises through zero with an ε₂ under 2, or under 5 if that zero is sharp. The strongest peak of energy loss can lie far higher. Over 8 eV ε₁ often grazes zero, so the plasmon can be many eV wide, and another zero could have counted. Its energy hasn't been tested against measurement.", "The remaining notes are on the crystal's structure and ground state.", "A real form can lie above another if it is made at high pressure or temperature. DFT can also misrank two forms, as r²SCAN puts rutile above anatase, and hcp Co above bcc.", "Without a U, r²SCAN can turn an insulating sulfide or selenide with moments into a metal, as r²SCAN did GaV₄S₈ in our tests, though most such metals had no gap in HSE06 either.", "r²SCAN can give a metal moments that are too large, or that the real one lacks, and can choose the wrong order."], "caution": "The crystal's structure or ground state is in some doubt; see the notes after the results.", "values": {"unscreened_plasma_energy_of_free_electrons_eV": 2.58, "lowest_plasmon_eV": 21.59, "interband_onset_eV": null, "reflectance_percent": {"450 nm": 38, "550 nm": 44, "633 nm": 41, "650 nm": 41}, "permittivity_at_633_nm": {"ε1": 11, "ε2": 13}, "dip_in_reflectance": {"wavelength_nm": 390, "reflectance_percent": 36}, "interband_ε2": {"0.5 eV": 33, "0.75 eV": 24, "1 eV": 13, "1.25 eV": 7.0, "1.5 eV": 4.9, "2 eV": 13, "3 eV": 10, "5 eV": 9.7}, "colour_CIELAB": {"L*": 71, "a*": -4, "b*": 4, "C*": 6}, "sunlight_absorbed_by_an_opaque_piece_percent": 58, "daylight_through_a_10_nm_film_percent": 29, "absorption_of_a_small_sphere_in_water_um2_per_um3": {"400 to 700 nm": 12, "700 to 1350 nm": 7.0}, "mean_interband_ε2_from_800_to_2500_nm": 15}, "structure": {"cell": {"a": 5.886}, "sites": [["Co", "4a", 0, 0, 0], ["Se", "8c", 0.381, 0.381, 0.381]], "relaxed_in": "r²SCAN", "starting_structure": "a measured one from the Crystallography Open Database"}, "ground_state": {"method": "r²SCAN", "program": "dft", "energy_above_hull_meV_per_atom": 10, "magnetic_order": "ferromagnetic"}, "notes_on_the_results": {"notes": ["The DFT code found the electrons' ground state again for the spectrum, with its own PAW datasets, at the structure that an earlier build had relaxed. The spectrum's ε₁ includes, at each photon energy, the part from the empty bands above those that are summed, and from the atoms' cores where their datasets allow that.", "The mean ε₁ first rises through zero at 1.14 eV, but with an ε₂ of 10 that is too damped to count as a plasmon. The lowest zero that is sharp, or has little loss, is the plasmon at 21.59 eV.", "Up to 8 eV, the mean ε₂ of the transitions between bands has local peaks of 15 at 2.3 eV and 15 at 3.8 eV. It is already over 1 at 0.3 eV, the lowest energy that is looked at, so no onset is given. A clear window, in which it stays under 1 just above the plasmon, is looked for only where the plasmon lies under 5 eV.", "Between 0.5 and 5 eV, a small sphere of it in water absorbs with its most prominent peak at 1.21 eV, where its cross-section for each volume is 12 μm² per μm³ and ε is 1.2 + 8.3i. By 5 eV that cross-section has risen further, to 45. The sphere's plasmon needs ε₁ near −3.5 and a small ε₂.", "The remaining notes are on the crystal's structure and ground state.", "The crystal lies 10 meV per atom above another structure of this formula, one from the Materials Project in space group Pnnm.", "The Co ions lie on a symmetry axis and, by a rough count from the net moment, may have their d level partly filled, and no run started from a Jahn–Teller distortion that alternates from ion to ion. So r²SCAN could have missed a gap that needs such a distortion, or an order of the orbitals or charges."]}, "run_times": {"this_property": ["r²SCAN single point with independent-particle optics (12 atoms, 432 k-points, 81 empty bands, k·p interpolation between the k-points, spin-polarised): 89 s on 16 vCPUs (Intel Xeon)."]}}